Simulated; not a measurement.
{"formula": "Ba3SbBO3", "space_group": "P6_3/mmc", "property": "Mössbauer parameters", "of": {"nucleus": "121Sb"}, "method": {"name": "r²SCAN+rVV10", "program": "dft", "known_error": "In our tests its isomer shifts missed 16 measured ones by 0.5 mm/s on average, and its quadrupole couplings missed 83 measured ones of various elements, three of them Sb's, by 10% in the median."}, "notes": ["The parameters are for atoms at rest. Velocities are for the γ ray of 37.13 keV. The coupling is eQVzz, for the ground level's tabulated quadrupole moment Q of −543 mb (Stone, IAEA, INDC(NDS)-0833, 2021).", "The isomer shift is against InSb, from the density at the nucleus by a straight line that is fitted to the measured shifts of 16 sites. In our tests that line put InSb itself at +0.47 mm/s, and not at zero. How well it ranks similar crystals hasn't been tested.", "Spin–orbit coupling is left out, which can move the gradients at and beside Sb. In our tests it moved some heavy elements' by next to nothing, and Bi's in Bi₂Se₃ by over half.", "The remaining notes are on the crystal's structure and ground state.", "The gap in r²SCAN+rVV10 is typically 20 to 30% too narrow, by our tests."], "values": {"sites": {"Sb": {"isomer_shift_mm_per_s": 1.37, "quadrupole_coupling_mm_per_s": 0.02, "Vzz_1e21_V_per_m2": -0.051, "asymmetry": 0, "Vzz_axis": "along c (towards a neighbouring Ba)"}}}, "structure": {"cell": {"a": 5.571, "c": 14.535}, "sites": [["Ba", "2b", 0, 0, 0.25], ["Ba", "4f", "1/3", "2/3", 0.6094], ["Sb", "2a", 0, 0, 0], ["B", "2c", "1/3", "2/3", 0.25], ["O", "6h", 0.4774, 0.9548, 0.25]], "relaxed_in": "r²SCAN+rVV10", "starting_structure": "a calculated one, made by putting other elements into a structure from the Materials Project or the Crystallography Open Database and relaxing it with the learned potential PET-OMat"}, "ground_state": {"method": "r²SCAN+rVV10", "program": "dft", "energy_above_hull_meV_per_atom": 0, "magnetic_order": "none"}, "notes_on_the_results": {"notes": ["By Löwdin's projections, Sb's valence shell holds 1.52 s and 4.10 p electrons, of which the p orbital along the axis of Vzz holds 1.34 electrons, and the two across it 1.38 each on average. These counts move charge from anions to cations, so they compare only between sites with like neighbours, and to about 0.03 electron. In our tests an imbalance of under 0.2 electron followed the gradient poorly. In a few test crystals an s electron was worth about −19 mm/s of shift, and a p electron +1."]}, "run_times": {"this_property": ["r²SCAN+rVV10 single point with electric field gradients (16 atoms, 147 k-points): 18 s on 4 vCPUs (AMD EPYC).", "r²SCAN+rVV10 single point (16 atoms, 147 k-points): 21 s on 4 vCPUs (AMD EPYC).", "Together these used 2.6 vCPU-minutes."]}}